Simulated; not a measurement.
{"material": "amorphous Ti₃₀Ga₂₉Ge₂₁Si₂₀ oxide", "family": "optical oxide films and glasses", "design": {"base": "Ti", "second": "Ge", "second_percent": 21, "third": "Ga", "third_percent": 29, "fourth": "Si", "fourth_percent": 20}, "nominal_atomic_percent": {"Ga": 10.16, "Ge": 7.36, "O": 64.97, "Si": 7.01, "Ti": 10.51}, "method": "One cell of this glass, which learned potentials quenched from the melt and DFT then relaxed. One cell's values scatter about the glass's. Springs kept the hot anions from pairing. So fast a quench leaves more disorder than a real glass has, and the composition may really crystallise or unmix. VASP then calculated the cells in r²SCAN+rVV10 at one k-point, without spin. A cell counts as relaxed if no force is over 0.15 eV/Å. A learned potential proposes how the ions follow a strain or a field, and directions in which it slides are pinned. That can leave one cell's modulus a fifth too high. The moduli are Voigt's averages, an upper bound. Neighbours are counted within 1.32 times the cation's usual distance to its three nearest anions, and their means are over the cations. The mean bond length averages each kind of bond's median. The formation energy is from the elements' crystals and molecules, whose runs had their own cutoff and k-meshes, with no correction. The electrons' responses are plain r²SCAN's. The spectrum is of independent electrons on a finer mesh, with the empty bands raised by HSE06's shift. Tauc's line is fitted where α is 30,000 to 200,000 per cm, and no gap is given where it ends well below the cells' lowest transitions. The index is at 633 nm, from ε∞ in a finite field, with that spectrum's dispersion.", "check_against_measurements": {"summary": "Against measurements on dense films and bulk glasses of oxides and oxynitrides, this method's mean error, and its root-mean-square error in a change, were: density 1% low and 5% (45 cases); Young's modulus 18% low and 21% (29 cases); index 1% high and 3% (34 cases); dielectric constant κ 3% low and 37% (76 cases); Tauc gap 13% low and 23% (31 cases, and 1 with no value). Over amorphous materials of all sorts, they were 1% high and 2% for 50 bond lengths, and 1% high and 13% for 53 coordination numbers. No formation energy or thermal conductivity was compared.", "properties": {"density": {"bar": "met", "least_change_taken_as_resolved": "12%"}, "Young's modulus": {"bar": "missed, with an error in a change of 21% (23% among films), against a bar of 11% and 64% for predicting no change", "least_change_taken_as_resolved": "26%"}, "refractive index": {"bar": "missed, with an error in a change of 4.1% among films, against a bar of 3.5% and 19% for predicting no change", "least_change_taken_as_resolved": "7%"}, "dielectric constant κ": {"bar": "missed, with an error in a change of 37% (45% among films), against a bar of 15% and 90% for predicting no change", "least_change_taken_as_resolved": "57%"}, "Tauc gap": {"bar": "missed, with an error in a change of 23%, against a bar of 9% and 39% for predicting no change", "least_change_taken_as_resolved": "26%"}, "mean bond length": {"bar": "missed, with an error in a change of 2.7% among films, against a bar of 2% and 22% for predicting no change", "least_change_taken_as_resolved": "4%"}, "mean coordination number": {"bar": "missed, with an error in a change of 13% (15% among films), against a bar of 10% and 69% for predicting no change", "least_change_taken_as_resolved": "17%"}}}, "atoms_in_the_cell": {"Ga": 10, "Ge": 7, "O": 63, "Si": 7, "Ti": 10}, "density_g_per_cm3": 3.837, "youngs_modulus_gpa": 87.533, "mean_coordination": 4.529, "mean_bond_length_angstrom": 1.822, "formation_energy_ev_per_atom": -2.508, "static_dielectric_constant": 11.052, "refractive_index": 1.874, "tauc_gap_ev": 4.498, "bulk_modulus_gpa": 63.589, "shear_modulus_gpa": 34.446, "electronic_dielectric_constant": 3.394, "hse06_gap_between_levels_at_gamma_ev": 4.353, "failures": [], "structure_from_the_learned_potential": {"cubic_cell_side_angstrom": 10.822, "positions_angstrom": {"Ga": [[2.592, 9.632, 1.936], [0.781, 5.186, 6.086], [0.788, 8.879, 10.107], [3.958, 9.333, 9.794], [9.929, 1.495, 1.294], [2.589, 7.597, 7.531], [6.1, 5.29, 3.403], [9.986, 1.999, 5.6], [2.667, 5.293, 3.98], [7.767, 6.664, 8.212]], "Ge": [[5.136, 6.357, 6.163], [3.602, 4.569, 1.261], [0.489, 0.444, 8.403], [4.231, 2.507, 8.519], [6.832, 8.616, 10.258], [6.167, 10.813, 8.277], [8.113, 2.988, 3.247]], "O": [[0.285, 4.67, 9.112], [4.132, 5.173, 2.839], [10.326, 9.803, 8.864], [2.321, 0.542, 4.983], [8.032, 4.84, 3.47], [3.431, 10.323, 0.468], [2.525, 5.018, 5.741], [0.748, 2.321, 0.83], [7.8, 1.242, 2.564], [6.485, 10.37, 10.027], [1.461, 4.079, 3.278], [3.614, 9.301, 3.45], [6.75, 6.986, 6.696], [2.311, 7.103, 3.799], [2.423, 8.429, 9.217], [6.933, 9.745, 7.064], [1.984, 4.864, 0.785], [0.067, 1.506, 4.09], [2.655, 8.681, 6.007], [8.001, 8.357, 8.953], [5.528, 5.01, 5.161], [4.912, 1.243, 3.376], [10.116, 0.629, 6.916], [8.398, 2.535, 4.921], [4.819, 10.502, 5.618], [5.195, 8.068, 10.255], [3.56, 1.955, 7.034], [1.989, 0.573, 2.327], [7.928, 7.276, 4.304], [5.858, 1.759, 8.539], [4.819, 5.213, 0.236], [7.837, 8.831, 0.849], [9.391, 6.059, 7.855], [4.723, 4.167, 8.643], [6.076, 9.839, 2.15], [5.83, 1.4, 0.893], [6.664, 5.954, 9.396], [6.952, 9.553, 4.287], [9.497, 8.123, 2.701], [9.864, 10.533, 1.651], [10.798, 7.254, 9.903], [10.751, 3.531, 6.669], [4.146, 6.655, 7.538], [1.013, 8.799, 1.264], [6.723, 3.536, 10.262], [10.323, 5.619, 2.074], [8.917, 3.235, 8.593], [10.43, 5.867, 4.898], [6.374, 6.879, 2.388], [3.204, 2.036, 9.864], [0.486, 2.126, 8.854], [6.277, 3.39, 2.705], [1.037, 6.529, 7.492], [1.166, 0.053, 10.207], [0.642, 9.736, 3.637], [8.55, 1.359, 0.005], [9.562, 3.08, 2.166], [1.873, 10.634, 7.629], [3.814, 2.818, 1.565], [9.132, 8.858, 6.262], [4.446, 10.3, 8.259], [4.768, 7.586, 4.911], [7.932, 0.693, 8.285]], "Si": [[5.231, 2.23, 2.142], [3.246, 8.119, 4.595], [5.73, 4.744, 9.815], [10.498, 3.404, 8.314], [1.236, 0.46, 3.817], [10.58, 9.259, 2.326], [10.752, 6.227, 8.705]], "Ti": [[7.186, 0.236, 1.192], [5.253, 10.389, 3.91], [0.539, 4.167, 1.805], [9.405, 6.208, 3.538], [7.493, 8.439, 5.649], [7.705, 2.236, 9.465], [3.24, 0.215, 6.513], [8.87, 9.995, 7.648], [7.31, 8.33, 2.659], [2.215, 1.241, 0.33]]}}, "structure_relaxed_by_dft": {"cubic_cell_side_angstrom": 10.773, "positions_angstrom": {"Ga": [[2.604, 9.606, 1.926], [0.776, 5.168, 6.093], [0.777, 8.841, 10.095], [3.96, 9.335, 9.754], [9.908, 1.48, 1.281], [2.592, 7.595, 7.529], [6.053, 5.251, 3.373], [9.926, 1.999, 5.582], [2.655, 5.233, 3.992], [7.766, 6.627, 8.166]], "Ge": [[5.107, 6.288, 6.153], [3.554, 4.57, 1.234], [0.494, 0.431, 8.399], [4.237, 2.539, 8.453], [6.8, 8.526, 10.199], [6.165, 10.764, 8.229], [8.051, 2.96, 3.229]], "O": [[0.278, 4.634, 9.112], [4.1, 5.138, 2.821], [10.287, 9.723, 8.815], [2.32, 0.557, 4.965], [7.975, 4.807, 3.46], [3.445, 10.341, 0.472], [2.527, 4.942, 5.758], [0.763, 2.333, 0.826], [7.735, 1.208, 2.565], [6.428, 10.29, 9.981], [1.426, 4.056, 3.251], [3.617, 9.253, 3.435], [6.731, 6.911, 6.665], [2.302, 7.054, 3.839], [2.418, 8.41, 9.214], [6.919, 9.714, 6.985], [1.941, 4.882, 0.754], [0.056, 1.525, 4.062], [2.683, 8.681, 6.003], [7.977, 8.334, 8.885], [5.48, 4.946, 5.132], [4.842, 1.226, 3.309], [10.079, 0.599, 6.871], [8.324, 2.518, 4.915], [4.832, 10.466, 5.574], [5.145, 8.013, 10.215], [3.59, 1.979, 6.958], [1.973, 0.584, 2.315], [7.845, 7.207, 4.261], [5.848, 1.76, 8.514], [4.766, 5.23, 0.218], [7.83, 8.763, 0.827], [9.387, 6.017, 7.809], [4.768, 4.197, 8.567], [6.027, 9.77, 2.094], [5.81, 1.385, 0.837], [6.699, 5.976, 9.434], [6.951, 9.497, 4.224], [9.448, 8.083, 2.718], [9.817, 10.471, 1.649], [10.739, 7.209, 9.911], [10.695, 3.506, 6.659], [4.141, 6.635, 7.537], [1.025, 8.748, 1.293], [6.682, 3.537, 10.265], [10.242, 5.622, 2.035], [8.814, 3.262, 8.536], [10.376, 5.823, 4.88], [6.324, 6.822, 2.327], [3.166, 2.064, 9.766], [0.39, 2.1, 8.866], [6.225, 3.369, 2.65], [1.055, 6.506, 7.493], [1.159, 0.055, 10.189], [0.635, 9.702, 3.654], [8.514, 1.347, 0.012], [9.495, 3.069, 2.137], [1.891, 10.624, 7.612], [3.772, 2.802, 1.494], [9.086, 8.75, 6.22], [4.439, 10.259, 8.187], [4.779, 7.548, 4.905], [7.924, 0.668, 8.278]], "Si": [[5.188, 2.211, 2.083], [3.254, 8.088, 4.593], [5.727, 4.763, 9.789], [10.407, 3.395, 8.296], [1.229, 0.477, 3.808], [10.538, 9.209, 2.345], [10.722, 6.194, 8.702]], "Ti": [[7.156, 0.214, 1.166], [5.258, 10.344, 3.87], [0.505, 4.174, 1.777], [9.343, 6.167, 3.527], [7.44, 8.38, 5.613], [7.651, 2.238, 9.443], [3.256, 0.229, 6.481], [8.861, 9.947, 7.583], [7.27, 8.266, 2.617], [2.236, 1.274, 0.33]]}}, "run_times": ["melt and quench on the learned potential PET-MAD-S 1.6 (with VASP's single points, to correct its pressure), 6 runs (97 to 100 atoms): 3,817 to 7,895 s each on 4 vCPUs (AMD EPYC, Intel Xeon).", "r²SCAN+rVV10 relaxation in VASP, 6 runs (97 to 100 atoms): 999 to 3,384 s each on 16 vCPUs (AMD EPYC, Intel Xeon).", "r²SCAN response to a field in VASP, 4 runs (97 to 100 atoms): 1,052 to 2,341 s each on 16 vCPUs (AMD EPYC, Intel Xeon).", "r²SCAN+rVV10 force constants in VASP, 4 runs (97 to 100 atoms): 1,292 to 1,660 s each on 16 vCPUs (AMD EPYC, Intel Xeon).", "r²SCAN+rVV10 elastic constants in VASP, 6 runs (97 to 100 atoms): 1,808 to 5,322 s each on 16 vCPUs (AMD EPYC, Intel Xeon).", "HSE06 levels in VASP, 4 runs (97 to 100 atoms): 279 to 521 s each on 16 vCPUs (AMD EPYC).", "r²SCAN optical spectrum in VASP, 4 runs (97 to 100 atoms): 505 to 1,067 s each on 16 vCPUs (AMD EPYC, Intel Xeon).", "r²SCAN response to a field in VASP (again, by damped steps, as the Born charges had missed their sum rule), 2 runs (100 atoms): 3,302 to 3,334 s each on 16 vCPUs (AMD EPYC)."]}